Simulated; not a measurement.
{"formula": "Sr2Sn(OH)8", "space_group": "P2_1/c", "property": "refractive index and optical absorption", "method": {"name": "r²SCAN+rVV10 by independent particles, moved to HSE06's gap, without excitons, local fields, phonons or spin–orbit coupling", "program": "dft", "known_error": "In our tests on 54 crystals with direct gaps over 1.2 eV, it missed the refractive index measured below the gap by 3% on average, while Abbe numbers were about a quarter too high, and absorption near the edge was often only half the measured."}, "notes": ["The remaining notes are on the crystal's structure and ground state.", "The gap in r²SCAN+rVV10 is typically 20 to 30% too narrow, by our tests."], "caution": "The crystal's structure or ground state is in some doubt; see the notes after the results.", "structure": {"cell": {"a": 6.816, "b": 10.601, "c": 5.824, "beta": 115.85}, "sites": [["Sr", "4e", 0.2915, 0.1187, 0.6463], ["Sn", "2a", 0, 0, 0], ["O", "4e", 0.0901, 0.1775, 0.9252], ["O", "4e", 0.1021, 0.5726, 0.2418], ["O", "4e", 0.3058, 0.5203, 0.7881], ["O", "4e", 0.4356, 0.7347, 0.4409], ["H", "4e", 0.0417, 0.7237, 0.6792], ["H", "4e", 0.2221, 0.6327, 0.3383], ["H", "4e", 0.3267, 0.6082, 0.8518], ["H", "4e", 0.5738, 0.2098, 0.2237]], "relaxed_in": "r²SCAN+rVV10", "starting_structure": "a calculated one from the Materials Project"}, "values": {"refractive_index_at_long_wavelengths": 1.64, "electronic_permittivity": 2.67, "refractive_index_at_589_nm": 1.65, "refractive_index_at_589_nm_by_polarisation": {"along c": 1.63, "along b": 1.66, "perpendicular to the bc plane": 1.66}, "birefringence_at_long_wavelengths": 0.027, "birefringence_at_589_nm": 0.029, "abbe_number": 61, "onset_of_direct_absorption_at_1_per_μm_eV": 6.06, "onset_above_band_gap_eV": 0.31, "onset_of_direct_absorption_at_10_per_μm_eV": 6.85, "direct_absorption_at_589_nm_per_μm": 0, "efficiency_of_an_ideal_solar_cell_0.5_μm_thick_by_direct_absorption_percent": 0.0}, "ground_state": {"method": "r²SCAN+rVV10", "program": "dft", "energy_above_hull_meV_per_atom": 38, "magnetic_order": "none"}, "notes_on_the_results": {"notes": ["Every transition is moved up by 1.22 eV, which makes the least direct gap 5.85 eV, as in HSE06. The band gap in HSE06 is 5.74 eV, and without phonons nothing is absorbed between the two.", "The transition across r²SCAN+rVV10's least direct gap, at Γ, is weak: its Kane energy 2|p|²/m is 0.01 eV, as a mean over polarisations. The first transition at that point whose mean Kane energy is 1 eV or more lies 0.20 eV higher.", "Some polarisation reaches 1 per μm at 5.99 eV, and at 6.43 eV all of them do, a spread of 0.43 eV. The first polarisation lies at 8° from a and the last nearly perpendicular to the ab plane, 75° apart.", "Up to 13 eV, the mean ε₂, smoothed by 0.1 eV, has a peak of 3.0 at 10.8 eV.", "The onsets share the error of HSE06's gap. In our tests on crystals other than halides to which it gave 4 to 6 eV, HSE06 missed 14 measured band gaps by 0.4 eV on average, nearly always too narrow, and 28 edges of absorption by as much, either way.", "The remaining notes are on the crystal's structure and ground state.", "The crystal's relaxation moved far from the starting structure.", "The crystal lies 38 meV per atom above another structure of this formula, a measured one (COD 1522227) in space group P2_1/c too but with its atoms arranged differently."]}, "run_times": {"this_property": ["HSE06 single point with band energies (38 atoms, 18 k-points, bands at 6 k-points): 26 s on 16 vCPUs (AMD EPYC).", "r²SCAN+rVV10 single point with independent-particle optics (38 atoms, 48 k-points, 202 bands, k·p interpolation between the k-points): 37 s on 16 vCPUs (AMD EPYC).", "r²SCAN+rVV10 single point with independent-particle optics (38 atoms, 48 k-points, 1 k-point for the optics, 82 empty bands): 23 s on 16 vCPUs (AMD EPYC).", "Together these used 23 vCPU-minutes."]}}